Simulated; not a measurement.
{"formula": "RuGe", "space_group": "P2_13", "property": "relaxed structure and ground state", "method": {"name": "LDA", "program": "dft", "in_general": "The crystal is relaxed with density functional theory in a plane-wave PAW code, using LDA, the local density approximation, with spin. DFT starts from a learned potential's guess (PET-MAD or PET-OMat) where that lies near the starting structure, and from the starting structure too where the guess goes far. A few collinear magnetic orders are tried wherever a moment survives, and the relaxation keeps the starting symmetry unless such an order lowers it. All this is at 0 K, for perfectly ordered crystals, without zero-point energy, spin–orbit coupling, a Hubbard U or long-range dispersion forces.", "caveats": ["Its PAW files were made for PBE, and in tests two programs' LDA formation energies typically differed by 0.01 eV per atom, and by 0.02 in oxides."]}, "values": {"volume_Å3_per_atom": 13.81, "density_g_per_cm3": 10.45, "formation_energy_eV_per_atom": -0.303, "band_gap_eV": 0.13, "least_direct_gap_eV": 0.26, "magnetic_order": "none"}, "structure": {"cell": {"a": 4.798}, "sites": [["Ru", "4a", 0.3705, 0.3705, 0.3705], ["Ge", "4a", 0.663, 0.663, 0.663]], "relaxed_in": "LDA", "starting_structure": "a calculated one from the Materials Project", "before_relaxation": {"space_group": "P2_13", "cell": {"a": 4.857}, "sites": [["Ru", "4a", 0.3725, 0.3725, 0.3725], ["Ge", "4a", 0.664, 0.664, 0.664]]}}, "notes_on_the_results": {"notes": ["Relaxed RuGe: space group P2_13, 8 atoms in the primitive cell, 13.81 Å³ per atom, 10.45 g/cm³", "Neighbours: Ru has 7 Ge (1 at 2.43, 3 at 2.45 and 3 at 2.75 Å) and 6 Ru at 2.94 Å. Ge has 7 Ru (1 at 2.43, 3 at 2.45 and 3 at 2.75 Å). The shortest Ge–Ge distance is 2.98 Å.", "Formation energy: −0.303 eV per atom, from hcp Ru (space group P6_3/mmc) and Ge (space group Fd-3m).", "Magnetism: no moments survive from a start with parallel spins.", "Band gap (LDA): 0.13 eV, indirect, from a point near k = (0.19, 0, 0) to a point near k = (0.27, 0.25, 0). The least direct gap is 0.26 eV, at a point near k = (0.27, 0.21, 0). Here k is in the reciprocal axes of the conventional cell."]}, "run_times": {"this_calculation": ["LDA single point, 4 runs (8 atoms): from 3 s (108 k-points, light settings) to 5 s (432 k-points) on 4 vCPUs (AMD EPYC), summing to 17 s.", "LDA relaxation (8 atoms, 250 k-points, 5 steps): 7 s on 4 vCPUs (AMD EPYC).", "LDA single point with band energies, 4 runs (8 atoms, 250 k-points): from 4 s (bands at 15 k-points) to 7 s (bands at 71 k-points) on 4 vCPUs (AMD EPYC), summing to 23 s.", "Together these used 3.1 vCPU-minutes."]}}